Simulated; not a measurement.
{"formula": "La6MgAl5", "space_group": "Cmmm", "property": "electric field gradients and quadrupole couplings", "method": {"name": "r²SCAN", "program": "dft", "known_error": "In our tests on 74 crystals, 83 quadrupole couplings of various elements lay typically 10% from the measured ones, and within 25% four times in five, though small ones can be far off."}, "notes": ["The gradients are for atoms at rest. Vzz is the tensor's principal value of largest size. A coupling is the size of eQVzz/h, for the isotope's tabulated quadrupole moment Q (Stone, IAEA, INDC(NDS)-0833, 2021). A site's number counts its element's sites in the structure's order."], "caution": "Some of these results are doubtful; see the notes after them.", "values": {"sites": {"La1": {"Vzz_1e21_V_per_m2": -2.0, "asymmetry": 0.4, "isotope": "139La", "quadrupole_coupling_size_MHz": 9.94, "highest_NQR_line_MHz": 2.09}, "La2": {"Vzz_1e21_V_per_m2": 1.16, "asymmetry": 0.76, "isotope": "139La", "quadrupole_coupling_size_MHz": 5.78, "highest_NQR_line_MHz": 1.16}, "Mg": {"Vzz_1e21_V_per_m2": 0.2, "asymmetry": 0.99, "isotope": "25Mg", "quadrupole_coupling_size_MHz": 0.979, "highest_NQR_line_MHz": 0.259}, "Al1": {"Vzz_1e21_V_per_m2": -1.03, "asymmetry": 0.47, "Vzz_axis": "along c", "isotope": "27Al", "quadrupole_coupling_size_MHz": 3.63, "highest_NQR_line_MHz": 1.05}, "Al2": {"Vzz_1e21_V_per_m2": 0.9, "asymmetry": 0.28, "Vzz_axis": "along c", "isotope": "27Al", "quadrupole_coupling_size_MHz": 3.21, "highest_NQR_line_MHz": 0.948}, "Al3": {"Vzz_1e21_V_per_m2": -0.25, "asymmetry": 0.93, "Vzz_axis": "along c", "isotope": "27Al", "quadrupole_coupling_size_MHz": 0.896, "highest_NQR_line_MHz": 0.24}}}, "structure": {"cell": {"a": 5.432, "b": 16.327, "c": 7.655}, "sites": [["La", "4k", 0, 0, 0.2579], ["La", "8n", 0, 0.3294, 0.2511], ["Mg", "2b", 0.5, 0, 0], ["Al", "2c", 0.5, 0, 0.5], ["Al", "4i", 0, 0.159, 0], ["Al", "4j", 0, 0.1655, 0.5]], "relaxed_in": "r²SCAN", "starting_structure": "a calculated one from the Alexandria database"}, "ground_state": {"method": "r²SCAN", "program": "dft", "energy_above_hull_meV_per_atom": 65, "magnetic_order": "none"}, "notes_on_the_results": {"notes": ["By Löwdin's projections, Al1's p orbital along the axis of Vzz holds 0.86 electrons, and the two across it 0.69 each on average; Al2's p orbital along the axis of Vzz holds 0.68 electrons, and the two across it 0.79 each on average; Al3's p orbital along the axis of Vzz holds 0.71 electrons, and the two across it 0.70 each on average. These counts move charge from anions to cations, so they compare only between sites with like neighbours, and to about 0.03 electron. In our tests an imbalance of under 0.2 electron followed the gradient poorly.", "At La1, La2 and Mg, a coarser mesh of k-points may change the gradient by up to a quarter, or by 0.04 × 10²¹ V/m² where it is small.", "Where the asymmetry is near 1, Vzz's sign and axis say little."]}, "run_times": {"this_property": ["r²SCAN single point with electric field gradients, 2 runs (12 atoms): 9 s (270 k-points) and 12 s (540 k-points) on 16 vCPUs (AMD EPYC).", "r²SCAN single point (12 atoms, 270 k-points): 12 s on 16 vCPUs (AMD EPYC).", "Together these used 8.8 vCPU-minutes."]}}